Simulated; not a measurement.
{"formula": "C10H12Br4CuN2", "space_group": "C2/c", "property": "relaxed structure and formation energy", "method": {"name": "r²SCAN+rVV10", "program": "dft", "known_error": "On molecular and organic crystals with hydrogen in our tests, none with a Hubbard U, it put 14 formation energies 0.1 eV per atom below their measured enthalpies, and made volumes 5% too small, on average. Its competing phases and elements may have used any of our builds. Put on one zero, their energies agreed within 0.13 meV per atom in nine of ten, but about one magnetic run in fifty ended in another state."}, "notes": ["The hull is built from a list of measured and predicted phases of these elements, in the same method. Most of those were relaxed by a learned potential and then loosely by DFT, which in a few left the potential's cell as it was.", "In our tests the cohesive energies of 22 transition metals missed by 0.4 eV per atom on average, and a compound carries its elements' errors in proportion.", "The formation energy leaves out zero-point energy, which matters with so much hydrogen, and in our tests those of compounds rich in N–H bonds lay 0.06 to 0.19 eV per atom below their measured enthalpies.", "The cohesive energy is relative to free atoms, and not to free molecules.", "An organic compound can lie far above the hull and still keep, since its bonds change only over high barriers.", "The groups are judged by their atoms' distances, and leave out bonds to metals.", "A label such as H1 counts that element's sites, in the structure's order.", "The formation energy is relative to N₂ molecules, H₂ molecules, fcc Cu, graphite and solid Br₂.", "Our list of phases has no other structure of this formula, so none was compared.", "r²SCAN binds monovalent Cu in halides too weakly against divalent Cu and the metal, by 0.3 to 0.5 eV for each Cu atom in our tests against measurement. So it makes the real CuCl, CuBr and CuI unstable, and halides with less Cu too stable.", "Without a U, the gap in r²SCAN+rVV10 of a compound with moments on an open d shell can be several times too narrow.", "r²SCAN+rVV10 can choose the wrong magnetic order, or give one to a crystal that really has none."], "caution": "Some of these results are doubtful; see the notes after them.", "values": {"formation_energy_eV_per_atom": -0.163, "energy_above_hull_meV_per_atom": 173, "cohesive_energy_eV_per_atom": 4.47, "band_gap_eV": 0.82, "gap_is_direct": false, "least_direct_gap_eV": 0.84, "density_g_per_cm3": 2.42, "volume_Å3_per_atom": 12.87, "magnetic_order": "ferromagnetic", "kind_of_order_is_decided_in_this_method": false, "net_moment_μB_per_formula_unit": 1.0, "covalent_groups_of_non_metals_per_formula_unit": {"C5H6N": 2}, "dimensions_of_bonding": 0, "is_polar": false, "nearest_neighbours_Å": {"N–H": 1.03, "H–C": 1.08, "Cu–Br": 2.38}, "neighbours": {"N": "1 H at 1.03 Å and 2 C at 1.34 Å (C–N–C 123°)", "H1, H2, H3, H4 and H6": "1 C at 1.08 Å", "H5": "1 N at 1.03 Å, facing 1 Br at 2.53 Å (N–H···Br 138°)", "Cu": "4 Br (2 at 2.38 and 2 at 2.39 Å) [CuBr₄, with angles of 98, 100 and 133°]", "C1, C2 and C4": "1 H at 1.08 Å and 2 C at 1.38 to 1.39 Å (C–C–C 119 to 120°)", "C3 and C5": "1 H at 1.08 Å, 1 N at 1.34 Å and 1 C at 1.38 Å (N–C–C 119 to 120°)", "Br1 and Br2": "1 Cu at 2.38 to 2.39 Å"}, "lowest_mixture_of_other_formulas": [{"formula": "NH4Br", "space_group": "P-43m", "share_of_atoms": 0.414, "formation_energy_eV_per_atom": -0.6, "structure_is_from": "the Materials Project"}, {"formula": "C", "share_of_atoms": 0.31}, {"formula": "CH4", "space_group": "I-43m", "share_of_atoms": 0.172, "formation_energy_eV_per_atom": -0.258, "structure_is_from": "the Materials Project"}, {"formula": "CuBr2", "space_group": "C2/m", "share_of_atoms": 0.103, "formation_energy_eV_per_atom": -0.422, "structure_is_from": "the Materials Project"}], "energy_above_that_mixture_meV_per_atom": 173}, "structure": {"cell": {"a": 8.019, "b": 13.827, "c": 13.586, "beta": 97.51}, "sites": [["N", "8f", 0.1673, 0.1105, 0.4551], ["H", "8f", 0.0764, 0.29, 0.9851], ["H", "8f", 0.0564, 0.1935, 0.8304], ["H", "8f", 0.0739, 0.2304, 0.3751], ["H", "8f", 0.1179, 0.0405, 0.6834], ["H", "8f", 0.2258, 0.0878, 0.3962], ["H", "8f", 0.2404, 0.508, 0.4632], ["Cu", "4e", 0, 0.5386, 0.25], ["C", "8f", -0.0041, 0.2237, 0.5227], ["C", "8f", 0.0089, 0.1692, 0.6093], ["C", "8f", 0.077, 0.1926, 0.4451], ["C", "8f", 0.1037, 0.0846, 0.617], ["C", "8f", 0.1833, 0.0564, 0.5378], ["Br", "8f", 0.1138, 0.428, 0.1423], ["Br", "8f", 0.2301, 0.3508, 0.7741]], "relaxed_in": "r²SCAN+rVV10", "before_relaxation": {"source": "a measured one from the Crystallography Open Database", "space_group": "C2/c", "cell": {"a": 8.162, "b": 14.249, "c": 13.862, "beta": 94.77}, "sites": [["N", "8f", 0.1609, 0.1121, 0.4464], ["H", "8f", 0.041, 0.274, 0.986], ["H", "8f", 0.042, 0.2, 0.846], ["H", "8f", 0.055, 0.212, 0.383], ["H", "8f", 0.135, 0.055, 0.673], ["H", "8f", 0.228, 0.085, 0.399], ["H", "8f", 0.233, 0.459, 0.468], ["Cu", "4e", 0, 0.53, 0.25], ["C", "8f", 0.0007, 0.2249, 0.5139], ["C", "8f", 0.0225, 0.1792, 0.5997], ["C", "8f", 0.0725, 0.1912, 0.4368], ["C", "8f", 0.1194, 0.0997, 0.6076], ["C", "8f", 0.1874, 0.0681, 0.5293], ["Br", "8f", 0.1274, 0.4242, 0.1482], ["Br", "8f", 0.2216, 0.3634, 0.7826]]}}, "measured": ["The calculation began from the structure of COD 7051171 (Luque et al., New Journal of Chemistry, 2001, doi:10.1039/b104085p)."], "notes_on_the_results": {"notes": ["DFT reaches this structure both by itself and after a learned potential has taken the relaxation's first steps. No distortion of lower symmetry was looked for, except any that an order of spins or orbitals brings, so the crystal may be unstable against one.", "The lowest orders that were compared lie within 1 meV per magnetic atom of each other, so in this method the crystal would order only below about 10 K, if at all, unless other pairs of spins couple more strongly.", "Its volume ends 7% smaller than in the measured structure from which it began. The calculation leaves out thermal and zero-point expansion.", "The strongest bonds, judged by their lengths, form separate C₅H₆N and CuBr₄ groups, and the shortest contact between those is H–H at 2.25 Å. That joins two of one kind of part, and not parts of different kinds. Between atoms other than H it is N–Br at 3.37 Å.", "The magnetic order is undecided, since the lowest states are too close to rank with confidence.", "The band gap is indirect, from Γ to a point near k = (0.35, 0, −0.57). Both edges of the gap belong to the minority spin. The least direct gap within one spin lies at Γ. Here k is in the reciprocal axes of the conventional cell."]}, "run_times": {"relaxation_and_ground_state": ["The learned potential PET-MAD, first guess at the structure, which DFT may not use (58 atoms): 52 s on 4 vCPUs (AMD EPYC).", "r²SCAN+rVV10 single point, 19 runs: from 7 s (58 atoms, 18 k-points, spin-polarised, light settings) to 53 s (58 atoms, 64 k-points, spin-polarised) on 16 vCPUs, summing to 7.8 min.", "r²SCAN+rVV10 relaxation, 5 runs (58 atoms, spin-polarised): from 33 s (18 k-points, 10 steps) to 2.1 min (60 k-points, 2 steps) on 16 vCPUs, summing to 4.8 min.", "r²SCAN+rVV10 single point with band energies, 2 runs (58 atoms, 60 k-points, spin-polarised): 40 s (bands at 67 k-points) and 59 s (bands at 15 k-points) on 16 vCPUs.", "Together these used 3.9 vCPU-hours."]}}